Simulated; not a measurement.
{"formula": "Tl3Sm2TbS6", "space_group": "C2/m", "property": "relaxed structure and formation energy", "method": {"name": "r²SCAN+rVV10", "program": "our DFT code"}, "notes": ["A learned potential took the relaxation's first steps, and DFT finished it. No distortion of lower symmetry was looked for, except any that an order of spins or orbitals brings, so the crystal may be unstable against one.", "The values with spin–orbit coupling rest on a further run, with no atom moved. All the others leave it out. In our tests on six compounds, our DFT code and VASP differed by 0.01 eV per atom on average in the coupling's effect on the formation energy.", "The hull is built from a list of measured and predicted phases of these elements, in the same method. Most of those were relaxed by a learned potential and then loosely by DFT, which in a few left the potential's cell as it was.", "A label such as Tl1 counts that element's sites, in the structure's order.", "Our list of phases has no other structure of this formula, so none was compared.", "Sm and Tb are calculated as trivalent, with their 4f electrons held in the core, so those moments and levels are left out. Their PAW files are pslibrary's, regenerated with an added f projector that was set by agreement with VASP.", "Holding 4f in the core leaves false steps in formation energy from one lanthanide to the next. The energy above the hull mostly cancels these steps. A frozen 4f shell overstates the lanthanides' contraction. In our r²SCAN tests against measured cells, insulators' volumes were typically 2% too large with Pr or Nd and 1 to 2% too small with Dy to Tm, against 0.5% too large with Y, La or Lu. Sm's empty 4f level may really lie below the conduction band, and narrow the gap.", "The gap in r²SCAN+rVV10 is typically 20 to 30% too narrow, by our tests.", "Its values with spin–orbit coupling are our DFT code's without it, plus the changes that VASP finds in r²SCAN, since our DFT code can't add it with our PAW files that hold 4f electrons in the core."], "values": {"formation_energy_eV_per_atom": -1.716, "energy_above_hull_meV_per_atom": 1, "band_gap_eV": 1.79, "gap_is_direct": false, "least_direct_gap_eV": 2.27, "density_g_per_cm3": 6.6, "volume_Å3_per_atom": 26.53, "magnetic_order_without_4f_moments": "none", "formation_energy_with_spin_orbit_eV_per_atom": -1.68, "band_gap_with_spin_orbit_eV": 1.78, "least_direct_gap_with_spin_orbit_eV": 2.08, "dimensions_of_bonding": 3, "is_polar": false, "nearest_neighbours_Å": {"Tb–S": 2.76, "Sm–S": 2.8, "Tl–S": 3.21}, "neighbours": {"Tl1": "6 S (4 at 3.21 and 2 at 3.24 Å) [TlS₆ octahedron, angles 77 to 103°]", "Tl2": "6 S (4 at 3.21 and 2 at 3.24 Å) [TlS₆ octahedron, angles 77 to 102°]", "Sm": "6 S (4 at 2.80 and 2 at 2.81 Å) [SmS₆ octahedron, angles 86 to 94°]", "Tb": "6 S at 2.76 Å [TbS₆ octahedron]", "S1": "1 Tb at 2.76 Å, 2 Sm at 2.81 Å and 3 Tl (2 at 3.21 and 1 at 3.24 Å)", "S2": "1 Tb at 2.76 Å, 2 Sm at 2.80 Å and 3 Tl (2 at 3.21 and 1 at 3.24 Å)"}, "lowest_mixture_of_other_formulas": [{"formula": "TlSmS2", "space_group": "R-3m", "share_of_atoms": 0.667, "formation_energy_eV_per_atom": -1.707, "structure_is_from": "the Materials Project"}, {"formula": "TlTbS2", "space_group": "R-3m", "share_of_atoms": 0.333, "formation_energy_eV_per_atom": -1.734, "structure_is_from": "the Materials Project"}], "energy_above_that_mixture_meV_per_atom": 1}, "structure": {"cell": {"a": 7.026, "b": 12.17, "c": 7.806, "beta": 107.46}, "sites": [["Tl", "2a", 0, 0, 0], ["Tl", "4g", 0, 0.3327, 0], ["Sm", "4h", 0, 0.1667, 0.5], ["Tb", "2d", 0, 0.5, 0.5], ["S", "4i", 0.2392, 0, 0.704], ["S", "8j", 0.2322, 0.3356, 0.703]], "relaxed_in": "r²SCAN+rVV10", "before_relaxation": {"source": "a calculated one from the Alexandria database", "space_group": "C2/m", "cell": {"a": 7.105, "b": 12.305, "c": 7.875, "beta": 107.5}, "sites": [["Tl", "2a", 0, 0, 0], ["Tl", "4g", 0, 0.3328, 0], ["Sm", "4h", 0, 0.1667, 0.5], ["Tb", "2d", 0, 0.5, 0.5], ["S", "4i", 0.2382, 0, 0.7015], ["S", "8j", 0.2313, 0.3356, 0.7005]]}}, "notes_on_the_results": {"notes": ["Through its 6 S, each Tl shares edges with 6 Tl, 4 Sm and 2 Tb, and corners with 4 Sm and 2 Tb. Through its 6 S, Sm shares edges with 6 Tl, 3 Sm and 3 Tb, and corners with 6 Tl. Through its 6 S, Tb shares edges with 6 Tl and 6 Sm, and corners with 6 Tl.", "The formation energy is relative to hcp Tl, rhombohedral Sm, hcp Tb (taken without spin, though weak 5d moments would lower that metal by about 20 meV per atom in r²SCAN with 4f frozen) and orthorhombic S₈.", "No moments survive from a start with parallel spins.", "The band gap is indirect, from the zone-boundary point k = (0, 0, 0.5) to the zone-boundary point k = (0.5, 0.5, −0.5). The least direct gap lies at the zone-boundary point k = (0, 0, 0.5). Here k is in the reciprocal axes of the conventional cell.", "In VASP's r²SCAN, the gap with spin–orbit coupling is 1.84 eV, against 1.85 eV without it."], "on_the_method": {"known_error": "On compounds with a large volume per atom in our tests, it missed measured formation enthalpies by 0.06 eV per atom and volumes by 1.7% on average. Its competing phases and elements may have used any of our builds. Put on one zero, their energies agreed within 0.13 meV per atom in nine of ten, but about one magnetic run in fifty ended in another state."}}, "run_times": {"relaxation_and_ground_state": ["The learned potential PET-OMat, first guess at the structure, which DFT may not use (12 atoms): 10 s on 4 vCPUs (AMD EPYC).", "Our DFT code, r²SCAN+rVV10 single point (12 atoms, 30 k-points, spin-polarised): 18 s on 4 vCPUs (Intel Xeon).", "Our DFT code, r²SCAN+rVV10 relaxation, 2 runs (12 atoms): 13 s (135 k-points, 3 steps) and 16 s (30 k-points, 5 steps) on 16 vCPUs (Intel Xeon).", "Our DFT code, r²SCAN+rVV10 single point with band energies (12 atoms, 30 k-points, bands at 77 k-points): 5 s on 16 vCPUs (AMD EPYC).", "Our DFT code, r²SCAN+rVV10 single point with band energies (12 atoms, 30 k-points, bands at 29 k-points): 17 s on 4 vCPUs (Intel Xeon)."]}}